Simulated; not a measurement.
{"formula": "FeScO3", "space_group": "Pnma", "property": "electric field gradients and quadrupole couplings", "method": {"name": "r²SCAN+U (U = 2.5 eV on Fe)", "program": "dft", "known_error": "In our tests on 74 crystals, none a known magnet or with a U, 83 quadrupole couplings lay typically 10% from the measured ones, but small ones can be far off, and in four salts with nearly degenerate d orbitals Fe's Mössbauer splittings were mostly 1.6 to 3 times too large."}, "notes": ["The gradients are for atoms at rest. Vzz is the tensor's principal value of largest size. A coupling is the size of eQVzz/h, for the isotope's tabulated quadrupole moment Q (Stone, IAEA, INDC(NDS)-0833, 2021). A site's number counts its element's sites in the structure's order.", "The gradients are those of the magnetic state, whose order, uneven filling of the orbitals or slight distortion can give a site a gradient or an asymmetry that the structure's symmetry forbids. Where it makes a site's atoms differ, the largest is given. An NQR line leaves out the hyperfine field of that order, which would split it.", "The remaining notes are on the crystal's structure and ground state.", "Another structure of this formula, one from the Materials Project in space group P6_3cm, lies 26 meV per atom below the crystal.", "In our tests on oxides, the gap in r²SCAN with a U missed measured ones by 0.5 eV on average, and was about as often too wide as too narrow.", "r²SCAN+U can choose the wrong magnetic order, or give one to a crystal that really has none."], "caution": "Some of these results are doubtful; see the notes after them.", "structure": {"cell": {"a": 5.382, "b": 7.591, "c": 5.047}, "sites": [["Fe", "4a", 0, 0, 0], ["Sc", "4c", 0.0694, 0.25, 0.4735], ["O", "4c", 0.4345, 0.25, 0.6452], ["O", "8d", 0.1911, 0.5746, 0.687]], "relaxed_in": "r²SCAN+U (U = 2.5 eV on Fe)", "starting_structure": "a calculated one from the Materials Project"}, "values": {"sites": {"Fe": {"Vzz_1e21_V_per_m2": 3.66, "asymmetry": 0.7}, "Sc": {"Vzz_1e21_V_per_m2": -4.71, "asymmetry": 0.95, "Vzz_axis": "towards a neighbouring O", "isotope": "45Sc", "quadrupole_coupling_size_MHz": 25.1, "highest_NQR_line_MHz": 4.85}, "O1": {"Vzz_1e21_V_per_m2": 4.03, "asymmetry": 0.6, "isotope": "17O", "quadrupole_coupling_size_MHz": 2.49, "highest_NQR_line_MHz": 0.705}, "O2": {"Vzz_1e21_V_per_m2": 3.18, "asymmetry": 0.55, "isotope": "17O", "quadrupole_coupling_size_MHz": 1.97, "highest_NQR_line_MHz": 0.561}}}, "ground_state": {"method": "r²SCAN+U", "program": "dft", "energy_above_hull_meV_per_atom": 49, "magnetic_order": "antiferromagnetic"}, "notes_on_the_results": {"notes": ["Where the asymmetry is near 1, Vzz's sign and axis say little."]}, "run_times": {"this_property": ["r²SCAN+U single point with electric field gradients (20 atoms, 200 k-points, spin-polarised): 23 s on 16 vCPUs (AMD EPYC)."]}}